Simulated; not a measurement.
{"formula": "Na2CeBiSe4", "space_group": "P2/m", "property": "magnetic ground state among collinear orders", "method": {"name": "r²SCAN+rVV10", "program": "dft", "known_error": "On compounds of Ce, Yb and the actinides in our tests, it told rightly whether a magnet has a net moment or is an antiferromagnet in 29 of 41, and gave moments to 30 of 43 that have no magnetic order. Its competing phases and elements may have used any of our builds. Put on one zero, their energies agreed within 0.13 meV per atom in nine of ten, but about one magnetic run in fifty ended in another state."}, "notes": ["The moments are spins alone, and a site's is that within a sphere whose radius is about 0.4 of its atom's shortest bond.", "The values with spin–orbit coupling rest on a further run, with no atom moved and the spins started along c. All the others leave it out. A small change in Ce's spin doesn't show that the coupling matters little.", "r²SCAN leaves the 4f electron of trivalent Ce at the Fermi level, which can make an insulator a metal. A partly filled 4f shell has several states in r²SCAN, and a calculation can end in one that is up to 0.1 eV per atom above the lowest.", "The ground state's two gaps alone don't show whether spin–orbit coupling has inverted the bands.", "Beside the open 4f shell of trivalent Ce, Eu or Yb, the gap in r²SCAN+rVV10 usually opens at the 4f levels, and was 4 to 8 times too narrow in our tests on five oxides.", "With spin–orbit coupling a gap in r²SCAN+rVV10 is usually too narrow, unless the bands are inverted, so it needn't be nearer the real one than the gap without.", "The moment on Ce is the spin alone, without the orbital moment, which opposes the spin and is usually larger."], "caution": "Some of these results are doubtful; see the notes after them.", "values": {"magnetic_order": "ferromagnetic", "kind_of_order_is_decided_in_this_method": false, "net_moment_μB_per_formula_unit": 1.0, "magnetisation_T": 0.054, "site_moments_μB": {"Ce": 1.01}, "with_spin_orbit": {"sizes_of_spin_moments_μB": {"Ce": 1.0}, "net_spin_moment_μB_per_formula_unit": 0.99}, "without_it_on_the_same_k_points": {"sizes_of_spin_moments_μB": {"Ce": 1.01}, "net_spin_moment_μB_per_formula_unit": 1.0}, "list_of_orders": [{"order": "spins opposed in none of the Ce–Ce pairs at 4.24 Å, all at 7.33 Å and all at 7.34 Å", "energy_meV_per_magnetic_atom": -62}, {"order": "spins opposed in all of the Ce–Ce pairs at 4.24 Å, none at 7.33 Å and all at 7.34 Å", "energy_meV_per_magnetic_atom": -2.7}, {"order": "spins opposed in all of the Ce–Ce pairs at 4.24 Å, none at 7.33 Å and none at 7.34 Å", "energy_meV_per_magnetic_atom": -1.4}, {"order": "spins opposed in none of the Ce–Ce pairs at 4.24 Å, all at 7.33 Å and none at 7.34 Å", "energy_meV_per_magnetic_atom": -1.2}, {"order": "parallel spins", "energy_meV_per_magnetic_atom": 0}]}, "structure": {"cell": {"a": 7.344, "b": 4.243, "c": 7.329, "beta": 109.53}, "sites": [["Na", "1a", 0, 0, 0], ["Na", "1e", 0.5, 0.5, 0], ["Ce", "1f", 0, 0.5, 0.5], ["Bi", "1g", 0.5, 0, 0.5], ["Se", "2m", 0.2497, 0, 0.7412], ["Se", "2n", 0.2552, 0.5, 0.258]], "relaxed_in": "r²SCAN+rVV10", "starting_structure": "a calculated one from the Alexandria database"}, "ground_state": {"method": "r²SCAN+rVV10", "program": "dft", "energy_above_hull_meV_per_atom": 2}, "notes_on_the_results": {"notes": ["By their coarse meshes of k-points, the list's energies can be several meV off.", "The magnetic order is undecided, since the lowest states are too close to rank with confidence. One of them has opposed spins and no net moment, and the values are for another.", "No state is clearly lower than this one, of those found from nine collinear starts. The list's distances and energies, per Ce, are from rougher runs with fewer k-points, on the structure relaxed from parallel spins. With the full k-points, and relaxed only where that promised a gain, the best other state lies 0.1 meV per Ce lower. That is so slight that parallel spins are shown by convention. The list leaves out further states, from −0.7 up.", "The rougher runs and the final ones disagree by far more than their k-points explain, so they probably reached different fillings of the orbitals. So the differences from parallel spins in the list aren't couplings of the spins, and the order is in doubt."]}}